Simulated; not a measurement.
{"formula": "C12H14N6O", "space_group": "Cc", "property": "refractive index and optical absorption", "method": {"name": "r²SCAN+rVV10 by independent particles, moved to HSE06's gap, without excitons, local fields, phonons or spin–orbit coupling", "program": "dft", "known_error": "In our tests on three crystals of molecules or rare-gas atoms the refractive index was 6 to 9% too high, partly because their relaxed cells are denser than the measured ones."}, "notes": ["The onsets rest on HSE06's gap, which is too narrow in such crystals, and leave out excitons, which lower a real edge and so take back much of that error, or reverse it. In our two tests, that gap lay 0.3 and 0.4 eV above the measured edge of absorption.", "Coordinates of k are in the reciprocal axes of the conventional cell.", "The remaining notes are on the crystal's structure and ground state.", "In a crystal of molecules, the gap in r²SCAN+rVV10 was typically 35 to 45% narrower than by G₀W₀ in our tests."], "structure": {"cell": {"a": 12.41, "b": 12.202, "c": 8.344, "beta": 102.62}, "sites": [["C", "4a", 0, -0.0026, 0], ["C", "4a", 0.0035, 0.1023, 0.0603], ["C", "4a", 0.0639, 0.4454, 0.1184], ["C", "4a", 0.0811, 0.2864, 0.6177], ["C", "4a", 0.1461, 0.2654, 0.7753], ["C", "4a", 0.1537, 0.2829, 0.5147], ["C", "4a", 0.2757, 0.0555, 0.2497], ["C", "4a", 0.3005, 0.1378, 0.1454], ["C", "4a", 0.3367, 0.2252, 0.2477], ["C", "4a", 0.3571, 0.2522, 0.5559], ["C", "4a", 0.3874, 0.4775, 0.9328], ["C", "4a", 0.4426, 0.1897, 0.6848], ["H", "4a", -0.0062, 0.3022, 0.5845], ["H", "4a", -0.0041, 0.4892, 0.0384], ["H", "4a", 0.0691, 0.0569, 0.5044], ["H", "4a", 0.0715, 0.1526, 0.1209], ["H", "4a", 0.0802, 0.4816, 0.2414], ["H", "4a", 0.1208, 0.2607, 0.8911], ["H", "4a", 0.1385, 0.4513, 0.0701], ["H", "4a", 0.1435, 0.295, 0.3842], ["H", "4a", 0.2437, 0.0259, 0.7181], ["H", "4a", 0.2931, 0.1347, 0.0144], ["H", "4a", 0.3484, 0.4039, 0.8753], ["H", "4a", 0.3635, 0.3065, 0.2238], ["H", "4a", 0.4039, 0.1141, 0.7132], ["H", "4a", 0.4627, 0.2402, 0.7954], ["O", "4a", 0.0383, 0.3314, 0.1246], ["N", "4a", 0.2515, 0.2495, 0.771], ["N", "4a", 0.2541, 0.2605, 0.6106], ["N", "4a", 0.2951, 0.0883, 0.4053], ["N", "4a", 0.325, 0.4367, 0.449], ["N", "4a", 0.3331, 0.1917, 0.4016], ["N", "4a", 0.3972, 0.3608, 0.5281]], "relaxed_in": "r²SCAN+rVV10", "starting_structure": "a measured one from the Crystallography Open Database"}, "values": {"refractive_index_at_long_wavelengths": 1.68, "electronic_permittivity": 2.82, "refractive_index_at_589_nm": 1.71, "refractive_index_at_589_nm_by_polarisation": {"along b": 1.7, "at 11° from a": 1.71, "at 24° from c": 1.72}, "birefringence_at_long_wavelengths": 0.017, "birefringence_at_589_nm": 0.019, "abbe_number": 37, "onset_of_direct_absorption_at_1_per_μm_eV": 5.74, "onset_above_band_gap_eV": 0.0, "onset_of_direct_absorption_at_10_per_μm_eV": 5.94, "direct_absorption_at_589_nm_per_μm": 0, "efficiency_of_an_ideal_solar_cell_0.5_μm_thick_by_direct_absorption_percent": 0.0}, "ground_state": {"method": "r²SCAN+rVV10", "program": "dft", "energy_above_hull_meV_per_atom": 300, "magnetic_order": "none"}, "notes_on_the_results": {"notes": ["Every transition is moved up by 0.91 eV, which makes the least direct gap 5.74 eV, as in HSE06. That is also its band gap, to within 0.02 eV.", "The transition across r²SCAN+rVV10's least direct gap, at a point near k = (0.89, 0, 0.08), is weak: its Kane energy 2|p|²/m is 0.20 eV, as a mean over polarisations. The first transition at that point whose mean Kane energy is 1 eV or more lies 0.34 eV higher.", "The polarisations' onsets lie close together: their spread, from where one reaches 1 per μm to where all do, is 0.04 eV.", "Up to 13 eV, the mean ε₂, smoothed by 0.1 eV, has peaks of 3.9 at 6.6 eV and 2.4 at 7.8 eV."]}, "run_times": {"this_property": ["HSE06 single point with band energies (66 atoms, 12 k-points, bands at 5 k-points): 85 s on 16 vCPUs (Intel Xeon).", "r²SCAN+rVV10 single point with independent-particle optics (66 atoms, 36 k-points, 252 bands, k·p interpolation between the k-points): 63 s on 16 vCPUs (Intel Xeon).", "r²SCAN+rVV10 single point with independent-particle optics (66 atoms, 36 k-points, 1 k-point for the optics, 105 empty bands): 42 s on 16 vCPUs (Intel Xeon).", "Together these used 51 vCPU-minutes."]}}